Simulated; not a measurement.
{"formula": "LiCuFeO4", "space_group": "Imma", "property": "electric field gradients and quadrupole couplings", "method": {"name": "r²SCAN+U (U = 3 eV on Cu and 2.5 eV on Fe)", "program": "dft", "known_error": "In our tests on 74 crystals, none a known magnet or with a U, 83 quadrupole couplings lay typically 10% from the measured ones, but small ones can be far off, and in four salts with nearly degenerate d orbitals Fe's Mössbauer splittings were mostly 1.6 to 3 times too large."}, "notes": ["The gradients are for atoms at rest. Vzz is the tensor's principal value of largest size. A coupling is the size of eQVzz/h, for the isotope's tabulated quadrupole moment Q (Stone, IAEA, INDC(NDS)-0833, 2021). A site's number counts its element's sites in the structure's order.", "The gradients are those of the magnetic state, whose order, uneven filling of the orbitals or slight distortion can give a site a gradient or an asymmetry that the structure's symmetry forbids. Where it makes a site's atoms differ, the largest is given. An NQR line leaves out the hyperfine field of that order, which would split it.", "The remaining notes are on the crystal's structure and ground state.", "In our tests on oxides, the gap in r²SCAN with a U missed measured ones by 0.5 eV on average, and was about as often too wide as too narrow.", "r²SCAN+U can choose the wrong magnetic order, or give one to a crystal that really has none."], "caution": "The crystal's structure or ground state is in some doubt; see the notes after the results.", "structure": {"cell": {"a": 5.426, "b": 5.519, "c": 9.652}, "sites": [["Li", "4e", 0, 0.25, 0.6449], ["Cu", "4c", 0.25, 0.25, 0.25], ["Fe", "4a", 0, 0, 0], ["O", "8h", 0, 0.0287, 0.2234], ["O", "8i", 0.2255, 0.25, 0.9892]], "relaxed_in": "r²SCAN+U (U = 3 eV on Cu and 2.5 eV on Fe)", "starting_structure": "a calculated one from the Materials Project"}, "values": {"sites": {"Li": {"Vzz_1e21_V_per_m2": -0.081, "asymmetry": 0.31, "isotope": "7Li", "quadrupole_coupling_size_MHz": 0.079, "highest_NQR_line_MHz": 0.04}, "Cu": {"Vzz_1e21_V_per_m2": -16.6, "asymmetry": 0.21, "Vzz_axis": "at 87° to its shortest bond (to O)", "isotope": "63Cu", "quadrupole_coupling_size_MHz": 88.1, "highest_NQR_line_MHz": 44.4}, "Fe": {"Vzz_1e21_V_per_m2": -4.23, "asymmetry": 0.74}, "O1": {"Vzz_1e21_V_per_m2": -8.63, "asymmetry": 0.05, "isotope": "17O", "quadrupole_coupling_size_MHz": 5.34, "highest_NQR_line_MHz": 1.6}, "O2": {"Vzz_1e21_V_per_m2": -6.3, "asymmetry": 0.25, "isotope": "17O", "quadrupole_coupling_size_MHz": 3.9, "highest_NQR_line_MHz": 1.16}}}, "ground_state": {"method": "r²SCAN+U", "program": "dft", "energy_above_hull_meV_per_atom": 68, "magnetic_order": "antiferromagnetic"}, "notes_on_the_results": {"notes": ["By Löwdin's projections, Cu's d orbitals hold 9.18 electrons, and dxy + dx²−y² − (dxz + dyz)/2 − dz² is −0.72, with z along the axis of Vzz. These counts move charge from anions to cations, so they compare only between sites with like neighbours, and to about 0.03 electron. A positive imbalance makes Vzz more positive, but uneven p orbitals, which aren't counted, often outweigh it.", "The remaining notes are on the crystal's structure and ground state.", "The electrons with a U may settle in several states, and this is the lowest that a search found in this cell."]}, "run_times": {"this_property": ["r²SCAN+U single point with electric field gradients (28 atoms, 128 k-points, spin-polarised): 28 s on 16 vCPUs (Intel Xeon).", "r²SCAN+U single point (28 atoms, 128 k-points, spin-polarised): 48 s on 16 vCPUs (Intel Xeon).", "Together these used 20 vCPU-minutes."]}}